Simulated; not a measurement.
{"material": "amorphous P₀.₉Pr₀.₁O₂.₄ on GaN", "family": "amorphous insulators on GaN and silicon carbide", "design": {"channel": "GaN", "host": "P", "guest": "Pr", "share": 0.1, "nitrogen": 0}, "what": "one periodic stack of amorphous P₀.₉Pr₀.₁O₂.₄ and GaN(0001), with two interfaces", "formula": "Ga120Pr3H18N120O86P29", "method": "Quenched from the melt with the learned potential PET-MAD, and partly relaxed in r²SCAN (our DFT code) with the channel's inner planes held. The barriers use this stack's line-up, HSE06 edges for the channel, and dielectric-dependent PBE0 edges for the vibrating glass. The channel is two mirrored halves, whose backs are capped with hydrogen and face each other across a gap.", "check_against_measurements": {"summary": "Barriers for holes were compared with 18 photoemission values from three groups, mostly of simple oxides on GaN. A change of insulator within one group's values was 0.63 eV off, against 1.03 eV for predicting no change, but among the metal oxides alone it was hardly better than predicting no change. Barriers for electrons failed the same check (1.6 eV off, no better than no change), and oxynitrides, the interface's own dipole and the other properties are unchecked.", "properties": {"barrier for holes": {"bar": "missed, with an error in a change of 0.63 eV, where 0.5 was allowed and predicting no change gives 1.03", "least_change_taken_as_resolved": "0.65 eV"}}, "failed": {"barrier for electrons": "an error in a change of 1.63 eV, against a bar of 0.50 and 1.60 for predicting no change"}}, "known_limit": "Against 12 measured cases on GaN and SiC, ten of this method's conduction edges were within about 0.8 eV, as often high as low. MgO's was about 3 eV too low, and that of an oxide of Al and Ti 1.5 eV too high. So a change in the barrier for electrons between insulators was no better than predicting none. Where our DFT code holds a lanthanide's 4f shell in the core, it uses pslibrary's PAW files with an added f projector. That projector was set by agreement with VASP, so a repeat in VASP isn't wholly independent.", "caveats": ["The learned potential treated Pr as La. DFT has Pr with its 4f shell in the core, so the edges leave out any 4f levels.", "By our own rule, a cell is partly crystallised if its cations' strongest Bragg peak is over half a perfect crystal's. Glassy ones have 0.15 to 0.4 of it, and some lie between.", "The hybrid's gaps of these glasses can miss those of real films by about 2 eV either way. Silica's is 9.9 eV against a measured 8.9 (Afanas'ev and Stesmans, 2000), and MgO's barriers on GaN are 2.3 eV for holes and 0.1 for electrons, against a measured 1.2 and 2.8 (Supardan and colleagues, 2019)."], "quench_ps": 13.8, "partly_crystallised": false, "strongest_bragg_peak_of_the_cations": 0.219, "barriers_ev": {"electrons": 4.993, "holes": 1.309}, "r2scan_gap_at_one_k_point_ev": 0.145, "largest_force_left_ev_angstrom": 0.098, "structure_from_learned_potential": {"lattice_angstrom": [[9.567, 5.524, 0.0], [-9.567, 5.524, 0.0], [0.0, 0.0, 48.51]], "sites_fractional": [["Ga", 0.002, 0.5009, 0.5786], ["Ga", 0.1661, 0.828, 0.5795], ["Ga", 0.0003, 0.9998, 0.5761], ["Ga", 0.1676, 0.3315, 0.5775], ["Ga", 0.3326, 0.6617, 0.5747], ["Ga", 0.3322, 0.1636, 0.5765], ["Ga", 0.4966, 0.4939, 0.5767], ["Ga", 0.6648, 0.8351, 0.5791], ["Ga", 0.4976, 0.9957, 0.5823], ["Ga", 0.663, 0.331, 0.578], ["Ga", 0.8359, 0.6665, 0.5724], ["Ga", 0.8341, 0.1661, 0.5797], ["N", 0.1656, 0.665, 0.5644], ["N", 0.3323, 0.995, 0.5662], ["N", 0.1678, 0.1651, 0.5639], ["N", 0.3329, 0.4945, 0.5637], ["N", 0.5008, 0.8334, 0.5652], ["N", 0.4979, 0.3292, 0.5638], ["N", 0.6667, 0.6671, 0.5666], ["N", 0.8305, 0.9979, 0.5653], ["N", 0.6693, 0.1676, 0.5653], ["N", 0.8337, 0.4985, 0.5651], ["N", 0.0015, 0.8342, 0.5644], ["N", 0.0001, 0.334, 0.5659], ["Ga", 0.1659, 0.6667, 0.5245], ["Ga", 0.3341, 0.9988, 0.5255], ["Ga", 0.1675, 0.1671, 0.5241], ["Ga", 0.3326, 0.4985, 0.5239], ["Ga", 0.5007, 0.8351, 0.525], ["Ga", 0.4998, 0.3323, 0.5241], ["Ga", 0.6655, 0.6674, 0.5245], ["Ga", 0.8324, 0.0002, 0.5249], ["Ga", 0.667, 0.1663, 0.5253], ["Ga", 0.8333, 0.498, 0.5242], ["Ga", 0.0021, 0.835, 0.5239], ["Ga", 0.9995, 0.3331, 0.5252], ["N", 0.0, 0.5, 0.5117], ["N", 0.1667, 0.8333, 0.5117], ["N", 0.0, 0.0, 0.5117], ["N", 0.1667, 0.3333, 0.5117], ["N", 0.3333, 0.6667, 0.5117], ["N", 0.3333, 0.1667, 0.5117], ["N", 0.5, 0.5, 0.5117], ["N", 0.6667, 0.8333, 0.5117], ["N", 0.5, 0.0, 0.5117], ["N", 0.6667, 0.3333, 0.5117], ["N", 0.8333, 0.6667, 0.5117], ["N", 0.8333, 0.1667, 0.5117], ["Ga", 0.0, 0.5, 0.4713], ["Ga", 0.1667, 0.8333, 0.4713], ["Ga", 0.0, 0.0, 0.4713], ["Ga", 0.1667, 0.3333, 0.4713], ["Ga", 0.3333, 0.6667, 0.4713], ["Ga", 0.3333, 0.1667, 0.4713], ["Ga", 0.5, 0.5, 0.4713], ["Ga", 0.6667, 0.8333, 0.4713], ["Ga", 0.5, 0.0, 0.4713], ["Ga", 0.6667, 0.3333, 0.4713], ["Ga", 0.8333, 0.6667, 0.4713], ["Ga", 0.8333, 0.1667, 0.4713], ["N", 0.1667, 0.6667, 0.4581], ["N", 0.3333, 1.0, 0.4581], ["N", 0.1667, 0.1667, 0.4581], ["N", 0.3333, 0.5, 0.4581], ["N", 0.5, 0.8333, 0.4581], ["N", 0.5, 0.3333, 0.4581], ["N", 0.6667, 0.6667, 0.4581], ["N", 0.8333, 1.0, 0.4581], ["N", 0.6667, 0.1667, 0.4581], ["N", 0.8333, 0.5, 0.4581], ["N", 0.0, 0.8333, 0.4581], ["N", 1.0, 0.3333, 0.4581], ["Ga", 0.1667, 0.6667, 0.4178], ["Ga", 0.3333, 1.0, 0.4178], ["Ga", 0.1667, 0.1667, 0.4178], ["Ga", 0.3333, 0.5, 0.4178], ["Ga", 0.5, 0.8333, 0.4178], ["Ga", 0.5, 0.3333, 0.4178], ["Ga", 0.6667, 0.6667, 0.4178], ["Ga", 0.8333, 1.0, 0.4178], ["Ga", 0.6667, 0.1667, 0.4178], ["Ga", 0.8333, 0.5, 0.4178], ["Ga", 0.0, 0.8333, 0.4178], ["Ga", 1.0, 0.3333, 0.4178], ["N", 0.0, 0.5, 0.4046], ["N", 0.1667, 0.8333, 0.4046], ["N", 0.0, 0.0, 0.4046], ["N", 0.1667, 0.3333, 0.4046], ["N", 0.3333, 0.6667, 0.4046], ["N", 0.3333, 0.1667, 0.4046], ["N", 0.5, 0.5, 0.4046], ["N", 0.6667, 0.8333, 0.4046], ["N", 0.5, 0.0, 0.4046], ["N", 0.6667, 0.3333, 0.4046], ["N", 0.8333, 0.6667, 0.4046], ["N", 0.8333, 0.1667, 0.4046], ["Ga", 0.0, 0.5, 0.3642], ["Ga", 0.1667, 0.8333, 0.3642], ["Ga", 0.0, 0.0, 0.3642], ["Ga", 0.1667, 0.3333, 0.3642], ["Ga", 0.3333, 0.6667, 0.3642], ["Ga", 0.3333, 0.1667, 0.3642], ["Ga", 0.5, 0.5, 0.3642], ["Ga", 0.6667, 0.8333, 0.3642], ["Ga", 0.5, 0.0, 0.3642], ["Ga", 0.6667, 0.3333, 0.3642], ["Ga", 0.8333, 0.6667, 0.3642], ["Ga", 0.8333, 0.1667, 0.3642], ["N", 0.1667, 0.6667, 0.351], ["N", 0.3333, 1.0, 0.351], ["N", 0.1667, 0.1667, 0.351], ["N", 0.3333, 0.5, 0.351], ["N", 0.5, 0.8333, 0.351], ["N", 0.5, 0.3333, 0.351], ["N", 0.6667, 0.6667, 0.351], ["N", 0.8333, 1.0, 0.351], ["N", 0.6667, 0.1667, 0.351], ["N", 0.8333, 0.5, 0.351], ["N", 0.0, 0.8333, 0.351], ["N", 1.0, 0.3333, 0.351], ["H", 0.3333, 1.0, 0.33], ["H", 0.1667, 0.1667, 0.33], ["H", 0.3333, 0.5, 0.33], ["H", 0.5, 0.8333, 0.33], ["H", 0.6667, 0.6667, 0.33], ["H", 0.6667, 0.1667, 0.33], ["H", 0.8333, 0.5, 0.33], ["H", 0.0, 0.8333, 0.33], ["H", 1.0, 0.3333, 0.33], ["Ga", 0.0007, 0.5, 0.0001], ["Ga", 0.164, 0.833, 0.0023], ["Ga", 0.0006, 0.0026, 0.9992], ["Ga", 0.1712, 0.3358, 0.0004], ["Ga", 0.3346, 0.6696, 0.9953], ["Ga", 0.3344, 0.1652, 0.0018], ["Ga", 0.5036, 0.5026, 0.0012], ["Ga", 0.6673, 0.8307, 0.9997], ["Ga", 0.5021, 0.0008, 0.9982], ["Ga", 0.6683, 0.3318, 1.0], ["Ga", 0.834, 0.6684, 0.0008], ["Ga", 0.8319, 0.1677, 0.001], ["N", 0.1681, 0.6653, 0.0126], ["N", 0.335, 0.9986, 0.0134], ["N", 0.1673, 0.1668, 0.013], ["N", 0.3362, 0.5034, 0.013], ["N", 0.5006, 0.8323, 0.0111], ["N", 0.5014, 0.3333, 0.0128], ["N", 0.6688, 0.6679, 0.0148], ["N", 0.8331, 0.9998, 0.0123], ["N", 0.6657, 0.1661, 0.0147], ["N", 0.8351, 0.5014, 0.0126], ["N", 0.9979, 0.8365, 0.0137], ["N", 0.0027, 0.3344, 0.0127], ["Ga", 0.1679, 0.6659, 0.0531], ["Ga", 0.3348, 0.9999, 0.0536], ["Ga", 0.1664, 0.1666, 0.0535], ["Ga", 0.334, 0.5014, 0.0531], ["Ga", 0.4995, 0.8328, 0.0522], ["Ga", 0.5008, 0.3337, 0.0535], ["Ga", 0.667, 0.6672, 0.0541], ["Ga", 0.833, 0.9995, 0.0531], ["Ga", 0.6661, 0.1662, 0.0538], ["Ga", 0.8335, 0.5, 0.0533], ["Ga", 0.9993, 0.834, 0.0538], ["Ga", 0.0004, 0.3335, 0.0534], ["N", 0.0, 0.5, 0.0667], ["N", 0.1667, 0.8333, 0.0667], ["N", 0.0, 0.0, 0.0667], ["N", 0.1667, 0.3333, 0.0667], ["N", 0.3333, 0.6667, 0.0667], ["N", 0.3333, 0.1667, 0.0667], ["N", 0.5, 0.5, 0.0667], ["N", 0.6667, 0.8333, 0.0667], ["N", 0.5, 0.0, 0.0667], ["N", 0.6667, 0.3333, 0.0667], ["N", 0.8333, 0.6667, 0.0667], ["N", 0.8333, 0.1667, 0.0667], ["Ga", 0.0, 0.5, 0.1071], ["Ga", 0.1667, 0.8333, 0.1071], ["Ga", 0.0, 0.0, 0.1071], ["Ga", 0.1667, 0.3333, 0.1071], ["Ga", 0.3333, 0.6667, 0.1071], ["Ga", 0.3333, 0.1667, 0.1071], ["Ga", 0.5, 0.5, 0.1071], ["Ga", 0.6667, 0.8333, 0.1071], ["Ga", 0.5, 0.0, 0.1071], ["Ga", 0.6667, 0.3333, 0.1071], ["Ga", 0.8333, 0.6667, 0.1071], ["Ga", 0.8333, 0.1667, 0.1071], ["N", 0.1667, 0.6667, 0.1203], ["N", 0.3333, 1.0, 0.1203], ["N", 0.1667, 0.1667, 0.1203], ["N", 0.3333, 0.5, 0.1203], ["N", 0.5, 0.8333, 0.1203], ["N", 0.5, 0.3333, 0.1203], ["N", 0.6667, 0.6667, 0.1203], ["N", 0.8333, 1.0, 0.1203], ["N", 0.6667, 0.1667, 0.1203], ["N", 0.8333, 0.5, 0.1203], ["N", 0.0, 0.8333, 0.1203], ["N", 1.0, 0.3333, 0.1203], ["Ga", 0.1667, 0.6667, 0.1606], ["Ga", 0.3333, 1.0, 0.1606], ["Ga", 0.1667, 0.1667, 0.1606], ["Ga", 0.3333, 0.5, 0.1606], ["Ga", 0.5, 0.8333, 0.1606], ["Ga", 0.5, 0.3333, 0.1606], ["Ga", 0.6667, 0.6667, 0.1606], ["Ga", 0.8333, 1.0, 0.1606], ["Ga", 0.6667, 0.1667, 0.1606], ["Ga", 0.8333, 0.5, 0.1606], ["Ga", 0.0, 0.8333, 0.1606], ["Ga", 1.0, 0.3333, 0.1606], ["N", 0.0, 0.5, 0.1738], ["N", 0.1667, 0.8333, 0.1738], ["N", 0.0, 0.0, 0.1738], ["N", 0.1667, 0.3333, 0.1738], ["N", 0.3333, 0.6667, 0.1738], ["N", 0.3333, 0.1667, 0.1738], ["N", 0.5, 0.5, 0.1738], ["N", 0.6667, 0.8333, 0.1738], ["N", 0.5, 0.0, 0.1738], ["N", 0.6667, 0.3333, 0.1738], ["N", 0.8333, 0.6667, 0.1738], ["N", 0.8333, 0.1667, 0.1738], ["Ga", 0.0, 0.5, 0.2142], ["Ga", 0.1667, 0.8333, 0.2142], ["Ga", 0.0, 0.0, 0.2142], ["Ga", 0.1667, 0.3333, 0.2142], ["Ga", 0.3333, 0.6667, 0.2142], ["Ga", 0.3333, 0.1667, 0.2142], ["Ga", 0.5, 0.5, 0.2142], ["Ga", 0.6667, 0.8333, 0.2142], ["Ga", 0.5, 0.0, 0.2142], ["Ga", 0.6667, 0.3333, 0.2142], ["Ga", 0.8333, 0.6667, 0.2142], ["Ga", 0.8333, 0.1667, 0.2142], ["N", 0.1667, 0.6667, 0.2274], ["N", 0.3333, 1.0, 0.2274], ["N", 0.1667, 0.1667, 0.2274], ["N", 0.3333, 0.5, 0.2274], ["N", 0.5, 0.8333, 0.2274], ["N", 0.5, 0.3333, 0.2274], ["N", 0.6667, 0.6667, 0.2274], ["N", 0.8333, 1.0, 0.2274], ["N", 0.6667, 0.1667, 0.2274], ["N", 0.8333, 0.5, 0.2274], ["N", 0.0, 0.8333, 0.2274], ["N", 1.0, 0.3333, 0.2274], ["H", 0.3333, 1.0, 0.2484], ["H", 0.1667, 0.1667, 0.2484], ["H", 0.3333, 0.5, 0.2484], ["H", 0.5, 0.8333, 0.2484], ["H", 0.6667, 0.6667, 0.2484], ["H", 0.6667, 0.1667, 0.2484], ["H", 0.8333, 0.5, 0.2484], ["H", 0.0, 0.8333, 0.2484], ["H", 1.0, 0.3333, 0.2484], ["O", 0.5989, 0.099, 0.6139], ["O", 0.5697, 0.6006, 0.8739], ["P", 0.582, 0.4446, 0.6322], ["O", 0.9708, 0.9997, 0.8678], ["Pr", 0.8446, 0.2647, 0.8828], ["O", 0.51, 0.1986, 0.7067], ["O", 0.6632, 0.3659, 0.8711], ["P", 0.06, 0.1406, 0.85], ["O", 0.6228, 0.9933, 0.6573], ["O", 0.4573, 0.3674, 0.7324], ["O", 0.5559, 0.0544, 0.9619], ["O", 0.6548, 0.3876, 0.6136], ["O", 0.6514, 0.3294, 0.8191], ["O", 0.1003, 0.4858, 0.7062], ["P", 0.8522, 0.8725, 0.7617], ["O", 0.8601, 0.7574, 0.7808], ["O", 0.017, 0.5216, 0.9616], ["O", 0.8247, 0.7462, 0.8806], ["O", 0.4407, 0.196, 0.8484], ["P", 0.3723, 0.1605, 0.645], ["P", 0.015, 0.5259, 0.7282], ["O", 0.0452, 0.0791, 0.8204], ["O", 0.0889, 0.8566, 0.8793], ["O", 0.8593, 0.8378, 0.7325], ["P", 0.5937, 0.2472, 0.8501], ["O", 0.9078, 0.4437, 0.8348], ["P", 0.319, 0.1148, 0.9337], ["O", 0.9567, 0.9153, 0.9162], ["O", 0.6403, 0.8505, 0.6172], ["P", 0.6086, 0.1194, 0.6453], ["O", 0.331, 0.8207, 0.9659], ["O", 0.1494, 0.4732, 0.9249], ["O", 0.1677, 0.252, 0.781], ["O", 0.9801, 0.2167, 0.8526], ["P", 0.0957, 0.0786, 0.6787], ["O", 0.3397, 0.5981, 0.9595], ["O", 0.836, 0.4479, 0.7841], ["P", 0.6899, 0.1853, 0.9514], ["O", 0.0104, 0.0212, 0.6139], ["O", 0.1437, 0.1662, 0.703], ["P", 0.0424, 0.6504, 0.6341], ["O", 0.3609, 0.8537, 0.6125], ["O", 0.945, 0.4857, 0.9102], ["O", 0.6136, 0.6234, 0.796], ["P", 0.6733, 0.6611, 0.9528], ["O", 0.1702, 0.0149, 0.7845], ["P", 0.2261, 0.8278, 0.9474], ["O", 0.5592, 0.6139, 0.7467], ["O", 0.6637, 0.7899, 0.9617], ["P", 0.8052, 0.4472, 0.8165], ["O", 0.1487, 0.2872, 0.6149], ["O", 0.4464, 0.0773, 0.6533], ["O", 0.0019, 0.0334, 0.9611], ["P", 0.9725, 0.8791, 0.8846], ["O", 0.8203, 0.1848, 0.9636], ["O", 0.812, 0.6749, 0.9626], ["O", 0.6794, 0.5639, 0.6491], ["Pr", 0.4282, 0.3568, 0.8814], ["O", 0.7124, 0.2528, 0.6564], ["O", 0.8927, 0.385, 0.7391], ["P", 0.2465, 0.576, 0.7238], ["O", 0.9814, 0.1563, 0.9169], ["O", 0.4727, 0.3178, 0.6519], ["O", 0.3506, 0.7057, 0.7113], ["P", 0.7725, 0.3191, 0.7629], ["O", 0.443, 0.75, 0.6514], ["O", 0.4366, 0.2089, 0.9158], ["O", 0.6961, 0.8427, 0.7686], ["O", 0.3029, 0.4731, 0.7315], ["P", 0.1113, 0.106, 0.7893], ["O", 0.3326, 0.1433, 0.964], ["P", 0.561, 0.6954, 0.774], ["O", 0.1595, 0.7042, 0.9261], ["O", 0.1937, 0.6862, 0.6475], ["O", 0.6427, 0.3226, 0.751], ["O", 0.4318, 0.6942, 0.779], ["O", 0.947, 0.0181, 0.7723], ["O", 0.6538, 0.1517, 0.8521], ["O", 0.692, 0.4632, 0.7084], ["P", 0.0234, 0.0643, 0.9306], ["O", 0.0329, 0.1513, 0.6572], ["P", 0.018, 0.1551, 0.6256], ["O", 0.0754, 0.7718, 0.6139], ["P", 0.6735, 0.7213, 0.8911], ["O", 0.9772, 0.629, 0.7193], ["O", 0.5507, 0.5237, 0.9638], ["P", 0.0551, 0.539, 0.9314], ["O", 0.2366, 0.1013, 0.6606], ["O", 0.3496, 0.4406, 0.921], ["O", 0.1896, 0.3371, 0.9622], ["O", 0.5099, 0.5602, 0.697], ["P", 0.4583, 0.5044, 0.7246], ["P", 0.2683, 0.463, 0.9428], ["O", 0.7518, 0.1865, 0.7724], ["O", 0.1135, 0.8317, 0.9647], ["P", 0.7698, 0.7045, 0.8086], ["Pr", 0.8089, 0.6925, 0.69], ["O", 0.3435, 0.1456, 0.6144], ["O", 0.3038, 0.6065, 0.6117], ["O", 0.8011, 0.5896, 0.8189], ["O", 0.698, 0.1859, 0.9206], ["O", 0.6669, 0.6454, 0.9209], ["O", 0.792, 0.8132, 0.8279], ["O", 0.2079, 0.221, 0.8598], ["O", 0.6727, 0.852, 0.8942], ["O", 0.9959, 0.5174, 0.6166], ["O", 0.691, 0.8143, 0.6669], ["P", 0.5784, 0.3314, 0.7212], ["P", 0.3273, 0.7276, 0.6302], ["O", 0.1863, 0.1195, 0.9229], ["O", 0.1493, 0.5806, 0.7485], ["O", 0.2907, 0.9594, 0.928], ["O", 0.4852, 0.4763, 0.6144], ["O", 0.6878, 0.317, 0.9625], ["P", 0.6106, 0.8503, 0.6481], ["O", 0.8865, 0.16, 0.617], ["O", 0.001, 0.925, 0.6767], ["O", 0.9529, 0.6398, 0.6574]]}, "structure_after_r2scan": {"lattice_angstrom": [[9.567, 5.524, 0.0], [-9.567, 5.524, 0.0], [0.0, 0.0, 48.51]], "sites_fractional": [["Ga", 0.0028, 0.5027, 0.5793], ["Ga", 0.1662, 0.8296, 0.5798], ["Ga", 0.0005, 0.001, 0.5768], ["Ga", 0.1677, 0.3327, 0.5779], ["Ga", 0.3331, 0.6634, 0.5753], ["Ga", 0.3327, 0.1655, 0.5773], ["Ga", 0.497, 0.4958, 0.5771], ["Ga", 0.6652, 0.8375, 0.5794], ["Ga", 0.4977, 0.9981, 0.5829], ["Ga", 0.6636, 0.3326, 0.5795], ["Ga", 0.8356, 0.6665, 0.5735], ["Ga", 0.835, 0.1679, 0.5796], ["N", 0.1663, 0.6666, 0.5647], ["N", 0.3325, 0.9973, 0.5666], ["N", 0.1681, 0.1664, 0.5642], ["N", 0.3328, 0.4959, 0.5639], ["N", 0.5008, 0.8352, 0.5654], ["N", 0.4988, 0.3305, 0.5644], ["N", 0.6672, 0.6691, 0.5667], ["N", 0.8315, 0.9995, 0.5653], ["N", 0.6704, 0.1695, 0.5655], ["N", 0.8345, 0.4991, 0.5653], ["N", 0.0011, 0.8352, 0.5647], ["N", 0.0012, 0.3362, 0.5659], ["Ga", 0.1659, 0.6667, 0.5247], ["Ga", 0.3341, 0.9993, 0.5258], ["Ga", 0.1676, 0.1672, 0.5244], ["Ga", 0.3326, 0.4987, 0.5241], ["Ga", 0.5007, 0.8354, 0.5252], ["Ga", 0.5, 0.3323, 0.5246], ["Ga", 0.6659, 0.6677, 0.5247], ["Ga", 0.8326, 0.0004, 0.525], ["Ga", 0.6672, 0.1668, 0.5256], ["Ga", 0.8334, 0.498, 0.5246], ["Ga", 0.0017, 0.835, 0.5242], ["Ga", 0.9997, 0.3336, 0.5254], ["N", 0.0, 0.5, 0.5117], ["N", 0.1667, 0.8333, 0.5117], ["N", 0.0, 0.0, 0.5117], ["N", 0.1667, 0.3333, 0.5117], ["N", 0.3333, 0.6667, 0.5117], ["N", 0.3333, 0.1667, 0.5117], ["N", 0.5, 0.5, 0.5117], ["N", 0.6667, 0.8333, 0.5117], ["N", 0.5, 0.0, 0.5117], ["N", 0.6667, 0.3333, 0.5117], ["N", 0.8333, 0.6667, 0.5117], ["N", 0.8333, 0.1667, 0.5117], ["Ga", 0.0, 0.5, 0.4713], ["Ga", 0.1667, 0.8333, 0.4713], ["Ga", 0.0, 0.0, 0.4713], ["Ga", 0.1667, 0.3333, 0.4713], ["Ga", 0.3333, 0.6667, 0.4713], ["Ga", 0.3333, 0.1667, 0.4713], ["Ga", 0.5, 0.5, 0.4713], ["Ga", 0.6667, 0.8333, 0.4713], ["Ga", 0.5, 0.0, 0.4713], ["Ga", 0.6667, 0.3333, 0.4713], ["Ga", 0.8333, 0.6667, 0.4713], ["Ga", 0.8333, 0.1667, 0.4713], ["N", 0.1667, 0.6667, 0.4581], ["N", 0.3333, 1.0, 0.4581], ["N", 0.1667, 0.1667, 0.4581], ["N", 0.3333, 0.5, 0.4581], ["N", 0.5, 0.8333, 0.4581], ["N", 0.5, 0.3333, 0.4581], ["N", 0.6667, 0.6667, 0.4581], ["N", 0.8333, 1.0, 0.4581], ["N", 0.6667, 0.1667, 0.4581], ["N", 0.8333, 0.5, 0.4581], ["N", 0.0, 0.8333, 0.4581], ["N", 1.0, 0.3333, 0.4581], ["Ga", 0.1667, 0.6667, 0.4178], ["Ga", 0.3333, 1.0, 0.4178], ["Ga", 0.1667, 0.1667, 0.4178], ["Ga", 0.3333, 0.5, 0.4178], ["Ga", 0.5, 0.8333, 0.4178], ["Ga", 0.5, 0.3333, 0.4178], ["Ga", 0.6667, 0.6667, 0.4178], ["Ga", 0.8333, 1.0, 0.4178], ["Ga", 0.6667, 0.1667, 0.4178], ["Ga", 0.8333, 0.5, 0.4178], ["Ga", 0.0, 0.8333, 0.4178], ["Ga", 1.0, 0.3333, 0.4178], ["N", 0.0, 0.5, 0.4046], ["N", 0.1667, 0.8333, 0.4046], ["N", 0.0, 0.0, 0.4046], ["N", 0.1667, 0.3333, 0.4046], ["N", 0.3333, 0.6667, 0.4046], ["N", 0.3333, 0.1667, 0.4046], ["N", 0.5, 0.5, 0.4046], ["N", 0.6667, 0.8333, 0.4046], ["N", 0.5, 0.0, 0.4046], ["N", 0.6667, 0.3333, 0.4046], ["N", 0.8333, 0.6667, 0.4046], ["N", 0.8333, 0.1667, 0.4046], ["Ga", 0.0, 0.5, 0.3642], ["Ga", 0.1667, 0.8333, 0.3642], ["Ga", 0.0, 0.0, 0.3642], ["Ga", 0.1667, 0.3333, 0.3642], ["Ga", 0.3333, 0.6667, 0.3642], ["Ga", 0.3333, 0.1667, 0.3642], ["Ga", 0.5, 0.5, 0.3642], ["Ga", 0.6667, 0.8333, 0.3642], ["Ga", 0.5, 0.0, 0.3642], ["Ga", 0.6667, 0.3333, 0.3642], ["Ga", 0.8333, 0.6667, 0.3642], ["Ga", 0.8333, 0.1667, 0.3642], ["N", 0.1667, 0.6667, 0.351], ["N", 0.3333, 1.0, 0.351], ["N", 0.1667, 0.1667, 0.351], ["N", 0.3333, 0.5, 0.351], ["N", 0.5, 0.8333, 0.351], ["N", 0.5, 0.3333, 0.351], ["N", 0.6667, 0.6667, 0.351], ["N", 0.8333, 1.0, 0.351], ["N", 0.6667, 0.1667, 0.351], ["N", 0.8333, 0.5, 0.351], ["N", 0.0, 0.8333, 0.351], ["N", 1.0, 0.3333, 0.351], ["H", 0.3333, 1.0, 0.33], ["H", 0.1667, 0.1667, 0.33], ["H", 0.3333, 0.5, 0.33], ["H", 0.5, 0.8333, 0.33], ["H", 0.6667, 0.6667, 0.33], ["H", 0.6667, 0.1667, 0.33], ["H", 0.8333, 0.5, 0.33], ["H", 0.0, 0.8333, 0.33], ["H", 1.0, 0.3333, 0.33], ["Ga", 0.999, 0.4995, 1.0], ["Ga", 0.1631, 0.8325, 0.0019], ["Ga", 0.9991, 0.0021, 0.9995], ["Ga", 0.1698, 0.3354, 0.0006], ["Ga", 0.3323, 0.6685, 0.9956], ["Ga", 0.333, 0.1647, 0.0014], ["Ga", 0.5019, 0.5019, 0.0017], ["Ga", 0.6658, 0.83, 0.9998], ["Ga", 0.5002, 0.9998, 0.998], ["Ga", 0.6665, 0.3309, 1.0], ["Ga", 0.8325, 0.6678, 0.0007], ["Ga", 0.8304, 0.1674, 0.0008], ["N", 0.1663, 0.6647, 0.0127], ["N", 0.3337, 0.9983, 0.0133], ["N", 0.1664, 0.1665, 0.0131], ["N", 0.3351, 0.5029, 0.0133], ["N", 0.4988, 0.8316, 0.0112], ["N", 0.4999, 0.3324, 0.013], ["N", 0.6678, 0.6676, 0.0151], ["N", 0.8315, 0.9995, 0.0125], ["N", 0.6644, 0.1655, 0.0147], ["N", 0.8335, 0.5006, 0.0127], ["N", 0.9968, 0.8358, 0.0137], ["N", 0.0013, 0.3342, 0.0128], ["Ga", 0.1675, 0.6659, 0.053], ["Ga", 0.3346, 0.9999, 0.0534], ["Ga", 0.1664, 0.1666, 0.0534], ["Ga", 0.3338, 0.5013, 0.0531], ["Ga", 0.4992, 0.8328, 0.0521], ["Ga", 0.5005, 0.3334, 0.0534], ["Ga", 0.667, 0.6672, 0.0542], ["Ga", 0.8326, 0.9996, 0.053], ["Ga", 0.6659, 0.1662, 0.0537], ["Ga", 0.8333, 0.5, 0.0532], ["Ga", 0.999, 0.8338, 0.0537], ["Ga", 0.0001, 0.3336, 0.0532], ["N", 0.0, 0.5, 0.0667], ["N", 0.1667, 0.8333, 0.0667], ["N", 0.0, 0.0, 0.0667], ["N", 0.1667, 0.3333, 0.0667], ["N", 0.3333, 0.6667, 0.0667], ["N", 0.3333, 0.1667, 0.0667], ["N", 0.5, 0.5, 0.0667], ["N", 0.6667, 0.8333, 0.0667], ["N", 0.5, 0.0, 0.0667], ["N", 0.6667, 0.3333, 0.0667], ["N", 0.8333, 0.6667, 0.0667], ["N", 0.8333, 0.1667, 0.0667], ["Ga", 0.0, 0.5, 0.1071], ["Ga", 0.1667, 0.8333, 0.1071], ["Ga", 0.0, 0.0, 0.1071], ["Ga", 0.1667, 0.3333, 0.1071], ["Ga", 0.3333, 0.6667, 0.1071], ["Ga", 0.3333, 0.1667, 0.1071], ["Ga", 0.5, 0.5, 0.1071], ["Ga", 0.6667, 0.8333, 0.1071], ["Ga", 0.5, 0.0, 0.1071], ["Ga", 0.6667, 0.3333, 0.1071], ["Ga", 0.8333, 0.6667, 0.1071], ["Ga", 0.8333, 0.1667, 0.1071], ["N", 0.1667, 0.6667, 0.1203], ["N", 0.3333, 1.0, 0.1203], ["N", 0.1667, 0.1667, 0.1203], ["N", 0.3333, 0.5, 0.1203], ["N", 0.5, 0.8333, 0.1203], ["N", 0.5, 0.3333, 0.1203], ["N", 0.6667, 0.6667, 0.1203], ["N", 0.8333, 1.0, 0.1203], ["N", 0.6667, 0.1667, 0.1203], ["N", 0.8333, 0.5, 0.1203], ["N", 0.0, 0.8333, 0.1203], ["N", 1.0, 0.3333, 0.1203], ["Ga", 0.1667, 0.6667, 0.1606], ["Ga", 0.3333, 1.0, 0.1606], ["Ga", 0.1667, 0.1667, 0.1606], ["Ga", 0.3333, 0.5, 0.1606], ["Ga", 0.5, 0.8333, 0.1606], ["Ga", 0.5, 0.3333, 0.1606], ["Ga", 0.6667, 0.6667, 0.1606], ["Ga", 0.8333, 1.0, 0.1606], ["Ga", 0.6667, 0.1667, 0.1606], ["Ga", 0.8333, 0.5, 0.1606], ["Ga", 0.0, 0.8333, 0.1606], ["Ga", 1.0, 0.3333, 0.1606], ["N", 0.0, 0.5, 0.1738], ["N", 0.1667, 0.8333, 0.1738], ["N", 0.0, 0.0, 0.1738], ["N", 0.1667, 0.3333, 0.1738], ["N", 0.3333, 0.6667, 0.1738], ["N", 0.3333, 0.1667, 0.1738], ["N", 0.5, 0.5, 0.1738], ["N", 0.6667, 0.8333, 0.1738], ["N", 0.5, 0.0, 0.1738], ["N", 0.6667, 0.3333, 0.1738], ["N", 0.8333, 0.6667, 0.1738], ["N", 0.8333, 0.1667, 0.1738], ["Ga", 0.0, 0.5, 0.2142], ["Ga", 0.1667, 0.8333, 0.2142], ["Ga", 0.0, 0.0, 0.2142], ["Ga", 0.1667, 0.3333, 0.2142], ["Ga", 0.3333, 0.6667, 0.2142], ["Ga", 0.3333, 0.1667, 0.2142], ["Ga", 0.5, 0.5, 0.2142], ["Ga", 0.6667, 0.8333, 0.2142], ["Ga", 0.5, 0.0, 0.2142], ["Ga", 0.6667, 0.3333, 0.2142], ["Ga", 0.8333, 0.6667, 0.2142], ["Ga", 0.8333, 0.1667, 0.2142], ["N", 0.1667, 0.6667, 0.2274], ["N", 0.3333, 1.0, 0.2274], ["N", 0.1667, 0.1667, 0.2274], ["N", 0.3333, 0.5, 0.2274], ["N", 0.5, 0.8333, 0.2274], ["N", 0.5, 0.3333, 0.2274], ["N", 0.6667, 0.6667, 0.2274], ["N", 0.8333, 1.0, 0.2274], ["N", 0.6667, 0.1667, 0.2274], ["N", 0.8333, 0.5, 0.2274], ["N", 0.0, 0.8333, 0.2274], ["N", 1.0, 0.3333, 0.2274], ["H", 0.3333, 1.0, 0.2484], ["H", 0.1667, 0.1667, 0.2484], ["H", 0.3333, 0.5, 0.2484], ["H", 0.5, 0.8333, 0.2484], ["H", 0.6667, 0.6667, 0.2484], ["H", 0.6667, 0.1667, 0.2484], ["H", 0.8333, 0.5, 0.2484], ["H", 0.0, 0.8333, 0.2484], ["H", 1.0, 0.3333, 0.2484], ["O", 0.5915, 0.1173, 0.6138], ["O", 0.5607, 0.5953, 0.8745], ["P", 0.5855, 0.4619, 0.6325], ["O", 0.9619, 0.0003, 0.8696], ["Pr", 0.8204, 0.2719, 0.8804], ["O", 0.5295, 0.2002, 0.7095], ["O", 0.6396, 0.3597, 0.8709], ["P", 0.0402, 0.14, 0.8512], ["O", 0.6188, 0.0046, 0.6564], ["O", 0.4579, 0.3734, 0.7249], ["O", 0.5548, 0.0515, 0.9619], ["O", 0.6665, 0.415, 0.6136], ["O", 0.6398, 0.3394, 0.8186], ["O", 0.1031, 0.5, 0.7056], ["P", 0.826, 0.8604, 0.764], ["O", 0.8443, 0.7505, 0.7829], ["O", 0.0095, 0.5218, 0.9616], ["O", 0.8154, 0.7443, 0.8816], ["O", 0.4191, 0.2018, 0.846], ["P", 0.3732, 0.175, 0.6459], ["P", 0.0227, 0.5417, 0.7286], ["O", 0.0384, 0.079, 0.8221], ["O", 0.0793, 0.856, 0.8809], ["O", 0.8466, 0.8347, 0.735], ["P", 0.5702, 0.247, 0.8484], ["O", 0.8893, 0.4313, 0.8369], ["P", 0.3122, 0.1132, 0.9333], ["O", 0.9448, 0.9123, 0.9174], ["O", 0.6426, 0.8642, 0.6171], ["P", 0.6056, 0.1325, 0.6454], ["O", 0.3251, 0.8208, 0.9661], ["O", 0.1408, 0.4698, 0.9255], ["O", 0.1021, 0.2553, 0.783], ["O", 0.9473, 0.2019, 0.853], ["P", 0.0949, 0.0933, 0.6801], ["O", 0.3323, 0.5963, 0.9599], ["O", 0.8367, 0.4578, 0.7859], ["P", 0.6865, 0.1845, 0.9512], ["O", 0.0072, 0.0246, 0.6146], ["O", 0.1368, 0.1836, 0.7039], ["P", 0.0451, 0.6556, 0.6348], ["O", 0.3662, 0.8626, 0.6136], ["O", 0.9361, 0.4827, 0.9104], ["O", 0.6078, 0.6189, 0.8042], ["P", 0.6679, 0.6578, 0.953], ["O", 0.1421, 0.0387, 0.7794], ["P", 0.2211, 0.8266, 0.9471], ["O", 0.5166, 0.5517, 0.759], ["O", 0.6602, 0.7872, 0.9622], ["P", 0.7968, 0.4486, 0.8178], ["O", 0.1457, 0.2909, 0.6153], ["O", 0.4451, 0.0898, 0.6546], ["O", 0.9953, 0.0316, 0.962], ["P", 0.9624, 0.8782, 0.8857], ["O", 0.8181, 0.1877, 0.9637], ["O", 0.8063, 0.6703, 0.9628], ["O", 0.6752, 0.5836, 0.6497], ["Pr", 0.4097, 0.3547, 0.8813], ["O", 0.7117, 0.2651, 0.6563], ["O", 0.9079, 0.4033, 0.7417], ["P", 0.254, 0.5929, 0.7214], ["O", 0.9763, 0.158, 0.9185], ["O", 0.4804, 0.332, 0.6522], ["O", 0.3559, 0.7215, 0.7084], ["P", 0.7725, 0.3411, 0.7622], ["O", 0.4483, 0.7576, 0.6519], ["O", 0.427, 0.2092, 0.915], ["O", 0.6622, 0.8085, 0.7694], ["O", 0.3105, 0.4889, 0.7286], ["P", 0.0724, 0.1134, 0.7892], ["O", 0.3305, 0.141, 0.9637], ["P", 0.5381, 0.6679, 0.7814], ["O", 0.1533, 0.7018, 0.9261], ["O", 0.1976, 0.6935, 0.6483], ["O", 0.6659, 0.378, 0.7486], ["O", 0.4126, 0.6709, 0.7879], ["O", 0.8981, 0.0044, 0.7766], ["O", 0.6262, 0.1485, 0.8501], ["O", 0.6925, 0.4667, 0.7013], ["P", 0.0147, 0.0624, 0.9313], ["O", 0.0269, 0.1569, 0.6575], ["P", 0.0145, 0.1589, 0.6258], ["O", 0.078, 0.7763, 0.6143], ["P", 0.6631, 0.7164, 0.8917], ["O", 0.9764, 0.6393, 0.7203], ["O", 0.5449, 0.5216, 0.9644], ["P", 0.0475, 0.5369, 0.9314], ["O", 0.2435, 0.1267, 0.6629], ["O", 0.3438, 0.4406, 0.9214], ["O", 0.185, 0.3361, 0.9626], ["O", 0.5624, 0.627, 0.7088], ["P", 0.469, 0.5184, 0.7282], ["P", 0.261, 0.4617, 0.943], ["O", 0.7262, 0.1984, 0.7695], ["O", 0.109, 0.8308, 0.9646], ["P", 0.7705, 0.7078, 0.8125], ["Pr", 0.8124, 0.7076, 0.6913], ["O", 0.3394, 0.1565, 0.6155], ["O", 0.3071, 0.6139, 0.6124], ["O", 0.8089, 0.5973, 0.8226], ["O", 0.6935, 0.1855, 0.9205], ["O", 0.6591, 0.6403, 0.9214], ["O", 0.7997, 0.8222, 0.8306], ["O", 0.1854, 0.2312, 0.8619], ["O", 0.658, 0.8441, 0.8958], ["O", 0.0009, 0.5225, 0.6174], ["O", 0.7, 0.8358, 0.6669], ["P", 0.5898, 0.3449, 0.718], ["P", 0.3313, 0.7351, 0.6309], ["O", 0.1775, 0.1155, 0.9238], ["O", 0.1641, 0.603, 0.7471], ["O", 0.2859, 0.9583, 0.9277], ["O", 0.4822, 0.4837, 0.6146], ["O", 0.6802, 0.3138, 0.9626], ["P", 0.6148, 0.8645, 0.648], ["O", 0.8831, 0.1639, 0.6171], ["O", 0.0082, 0.939, 0.6786], ["O", 0.9553, 0.6467, 0.6578]]}, "definitions": "The barrier for holes is the channel's valence edge less the insulator's, and that for electrons is the insulator's conduction edge less the channel's. By our own rule, the glass's valence edge passes over one filled level for every 20 anions, which in oxides usually puts it 0.2 to 0.7 eV under the highest, and with nitrogen can put it further. Its conduction edge passes over up to as many empty levels that are spread over fewer than ten atoms.", "run_times": ["r²SCAN and HSE06 on the channel's crystal in our DFT code (4 atoms): 11 s on 16 vCPUs (Intel Xeon).", "melt, quench and vibrations of the glass with PET-MAD, 6 runs (109 atoms): 1,444 to 2,428 s each on 4 vCPUs (AMD EPYC, Intel Xeon).", "r²SCAN relaxation of the glass in our DFT code, 6 runs (109 atoms): 624 to 839 s each on 16 vCPUs (Intel Xeon).", "levels of the glass in our DFT code, once with HSE06 and twice with dielectric-dependent PBE0, 6 runs (109 atoms): 352 to 709 s each on 16 vCPUs (Intel Xeon).", "melt and quench of the insulator on the channel with PET-MAD, 10 runs (286 atoms): 937 to 1,211 s each on 16 vCPUs (AMD EPYC, Intel Xeon).", "r²SCAN relaxation of the stack in our DFT code, 10 runs (376 atoms): 706 to 2,270 s each on 16 vCPUs (Intel Xeon)."]}